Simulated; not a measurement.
{"formula": "Na2Cu2PaSe4", "space_group": "C2/m", "property": "effective masses", "method": {"name": "r²SCAN without spin–orbit coupling or phonons, as the bare bands' conductivity masses, averaged over each edge's carriers at 300 K", "program": "The DFT code and BoltzTraP2 26.3.1", "known_error": "We have no test on magnets or on bands as narrow as its holes', whose masses depend strongly on the functional, and whose real carriers often hop as small polarons."}, "notes": ["A carrier's mass is the harmonic mean over directions.", "The distance to the next band is the least at one k-point, among the states within 0.1 eV of the edge.", "The masses are averaged over magnetic domains.", "The moments are held in their order, which a real crystal may have lost at 300 K. Another order, even of nearly the same energy, can halve or double a heavy mass.", "Values are capped at 50 mₑ. A heavier mass is only rough, and the interpolation's noise can make it far too light.", "In reality an actinide's 5f bands are much changed by spin–orbit coupling and by correlation, which are left out, so the figures for any edge that is made of them are only a rough guide.", "The remaining notes are on the crystal's structure and ground state.", "Few compounds of Pa have been made, so a missing competing phase is likelier than usual.", "A partly filled 5f shell has several states in r²SCAN, and a calculation can end in one that is up to 0.1 eV per atom above the lowest, with another gap and another ranking of the magnetic orders.", "r²SCAN puts the filled 5f levels of protactinium too high and the empty ones too low, so the real gap may be much wider than r²SCAN's.", "With spin–orbit coupling a gap in r²SCAN is usually too narrow, so it needn't be nearer the real one than the gap without.", "r²SCAN can choose the wrong magnetic order, or give one to a crystal that really has none."], "caution": "Some of these results are doubtful; see the notes after them.", "structure": {"cell": {"a": 14.62, "b": 4.04, "c": 7.561, "beta": 113.09}, "sites": [["Na", "4i", 0.136, 0, 0.5683], ["Cu", "4i", 0.3133, 0, 0.003], ["Pa", "2a", 0, 0, 0], ["Se", "4i", 0.2114, 0, 0.2061], ["Se", "4i", 0.4831, 0, 0.2544]], "relaxed_in": "r²SCAN", "starting_structure": "a calculated one from the Alexandria database"}, "values": {"electron_mass_mₑ": 2.6, "electron_masses_by_direction_mₑ": {"at 3° from c": 1.0, "at 3° from the normal to the bc plane": 10, "along b": 15}, "electron_density_of_states_mass_mₑ": 3.7, "effective_density_of_conduction_states_at_300_K_per_cm3": 1.8e+20, "distance_to_the_next_conduction_band_of_its_spin_eV": 0.18, "hole_mass_mₑ": 50, "hole_masses_by_direction_mₑ": {"at 2° from a": 33, "along b": 38, "at 2° from the normal to the ab plane": "over 50"}, "hole_density_of_states_mass_mₑ": 18, "effective_density_of_valence_states_at_300_K_per_cm3": 1.9e+21, "distance_to_the_next_valence_band_of_its_spin_eV": 0.51}, "ground_state": {"method": "r²SCAN", "program": "dft", "energy_above_hull_meV_per_atom": 32, "magnetic_order": "antiferromagnetic"}, "notes_on_the_results": {"notes": ["Holes: 32.6 mₑ at 2° from a, 38.5 along b and 280 at 2° from the normal to the ab plane, with a harmonic mean of 49.8. Their density-of-states mass, with all bands and valleys, is 17.9 mₑ. At the edge's own wavevector, the next band of its spin lies 1.18 eV lower. Among the states within 0.1 eV of the edge, that vertical distance falls to about 0.51 eV.", "The gap of these bands, 0.60 eV, is well under HSE06's, 1.60, so their edges may be other states than the real ones, or have other shapes.", "The magnetic cell is twice as large as the crystal's primitive cell. That folds the bands, so the next band can be the same one, brought from another wavevector.", "The remaining notes are on the crystal's structure and ground state.", "The ground state's moments on protactinium are the spins alone, without the orbital moments that spin–orbit coupling brings. The real moments on protactinium, and their order, may be quite different, or they may vanish.", "Against the structure on which the magnetic orders were first compared, the lowest one's relaxation strains the crystal by up to 2.5% and shifts atoms by up to 0.09 Å.", "The ground state's band edges weren't searched for again with spin–orbit coupling, so its gap with that may be too wide."]}, "run_times": {"this_property": ["r²SCAN single point with band energies, 5 runs (18 atoms, 320 k-points, spin-polarised): from 1.8 min (bands at 302 k-points) to 6.1 min (bands at 320 k-points) on 16 vCPUs, summing to 14 min.", "BoltzTraP2, band interpolation and Boltzmann transport (18 atoms, 10 bands, 603 irreducible k-points): 8 s on 4 vCPUs (Intel Xeon).", "Together these used 3.8 vCPU-hours."]}}